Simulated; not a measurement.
{"film": "Ir", "face": "Ir(111)", "precursor": "Ir(C2H4)2Cp", "co_reactants": ["HI", "H2"], "abbreviations": {"CpH": "cyclopentadiene, C5H6", "Cp": "cyclopentadienyl, C5H5"}, "about": "A calculated cycle of thermal atomic layer deposition (ALD), in growth on one face of the film itself, so it says nothing of nucleation on another material. Its values are calculated, and use a measurement only where they say so. The precursor and the process may never have been tried, and volatility wasn't calculated. * marks an adsorbed species, (g) a gas and (s) a solid. Formulas show which atoms are joined, and no multiple bonds.", "caveat": "In rev-vdW-DF2's tests of this slab with Cl, CO and an adatom, a finer k-mesh than the energies' moved an energy of adsorption by up to 0.02 eV (1.0%), a wider cell (where the site was the same) by 0.05 eV (2.3%), and more held layers by 0.06 eV (2.9%), where the percentages are of those energies' mean size.", "series": ["Thermal ALD on Ir(111) with HI and then H2, in which the metal's precursor changes", "Thermal ALD on Ir(111) from Ir(C2H4)2Cp, in which the co-reactant changes", "Thermal ALD from Ir(C2H4)2Cp and HI and then H2, in which the film or its face changes"], "conditions": "Ir(C2H4)2Cp at 10 Pa for 2 s, then HI at 100 Pa for 10 s, then H2 at 100 Pa for 10 s, each followed by 5 s in vacuum.", "method": {"slab": "The slab was cut from the crystal at rev-vdW-DF2's lattice (a = 3.859 Å), and is 11.1 Å thick, with its lowest 67% of atoms held.", "dft": "Plane-wave PAW DFT in our DFT code. Each adsorbed fragment and each step was calculated alone on a slab about 11 to 14 Å wide. Learned potentials proposed poses and paths, and rev-vdW-DF2 gave the structures and the adsorbates' harmonic vibrations. r²SCAN+rVV10, optB88-vdW and RPBE are single points on those. optB88-vdW is close kin to rev-vdW-DF2, so their agreement shows little. RPBE has no dispersion, and can leave a molecule unbound on those structures, which acts as a false barrier to its landing, so its kinetics means little for bulky precursors.", "network": "The steps were listed by rule: the loss of each ligand, the scissions of small fragments, chosen transfers of H and of ligands, and the ways to volatile products. A step outside that list may be faster. A metal complex or silane that any of our cycles doses is taken only in the pose in which it lands, even where a step makes it on the face. Some have a form that is lower by 0.2 to about 2 eV, so such a step can be far too slow. A larger ligand breaks down only by the one or two routes that a rough search with the learned potential PET-MAD found easiest, and takes H in one order. That choice matters: for one Ru precursor, adding other cycles' carbon fragments cut the growth 7 to 600 times, and the precursor's own deposition thousands of times.", "rates": "Harmonic transition-state theory, on the adsorbates' own modes less a saddle's lowest, with those under 50 cm⁻¹ raised to that, and ideal gases with their full entropy. There's no tunnelling, and equivalent paths count once. Diffusion and a molecule's landing in its adsorbed state are assumed to have no barrier. An atom joins or leaves a solid, with no barrier, as a bare adatom. On a flat face a lone one usually lies well above the solid, so the last ligand may leave more easily at a real step or island. A metal atom can also do so with one of the face's O, as at a kink, and in a further run with one halogen. Either can give etching, which may or may not be real. Where DFT's layers of a compound film's own elements, or of Al or Zn, gather into islands, atoms also pass straight between those and the solids, which can speed etching as well as growth, though a step's values are a lone adatom's. Other atoms first have to leave theirs.", "simulation": "Our own mean-field rate equations, with 15 sites a nm² and nothing fitted to measurements, ran from the clean face for up to 100 cycles. Residues can go on building up for thousands, so even a growth that isn't marked as still changing may later fall, or stop. By-products never return, one with a metal, Si or B but no C or H leaves no faster than its vapour pressure in that functional allows (where it isn't also a reactant, and the calculated solids and 100 Pa of O2 can make it up; RPBE's is often many powers of ten above the others', and can give false etching), and the face keeps its structure. In a cycle, residues stay on top and block the face, and a solid that their chemical potentials favour is only noted. The precursor was also run by itself, on the steps that all its cycles on this face share, and once more with its metal's carbides, nitrides, oxides and phosphides free to grow and one atomic layer of the film within reach. Any carbon of its own can also become graphite, with no barrier, in a third such run, and in no other. In those three its own O, and its N except on a nitride, are crowded as its other fragments are. No other solid has a surface of its own, so the model can miss the growth of an oxide that ends a real window. The cycles ended sooner only where they repeated exactly, or were very slow to integrate. Any others are marked as still changing if their deposit varied by over 5% plus 0.005 atoms a nm² in the last 30, unless they swing. A swing's mean can depend on the time steps. Bare foreign adatoms that are under 1e-20 a site name no solid, unless the face also holds islands of them, or bare carbon chains.", "crowding": "A fragment's binding weakens as in DFT's layers of it, or of one with the same two or more atoms other than H, and steeply beyond the densest, which a small cell can make too sharp for a large ligand. Any other, and NH3, is raised by the layer's spreading pressure times its van der Waals footprint, and if it's volatile by at most its binding. Any attraction in DFT's layers is left out, unless single atoms gather into islands. A gas with a calculated vapour pressure counts as volatile above 1e-4 Pa, a sharp switch that can itself start or stop the growth. Only this cycle's own layers lend their curves, so another cycle on this face may crowd the same fragment differently. A molecule that may lie on top of the layer takes almost no room, so one that evaporates slowly can pile up past a layer. A metal complex's saddle is raised as its reactants are, and any other by the mean of its two sides. There are no hydrogen bonds between unlike species, so NH3 and H2O are hindered too much. In 5678 of our rev-vdW-DF2 calculations of a fragment or a saddle in a layer of another, made after this rule was chosen, the mean rise was 0.52 eV, and 0.80 eV by this rule, whose mean error was 0.50 eV (77% of the rises' mean size). 40% of those layers were of O, CO, Cl or F, and 75% on pure metals. A full layer can jam, since a step's products need their whole size in it, which can give a false lack of growth. Growth can be very sensitive to those sizes: making one residue 7% smaller cut one cycle's a hundredfold, and giving fragments that differ only in H their own sizes, in place of one, moved some onsets by over 200 K, in several functionals alike. The model also assumes that H crowds only H, that bare metal atoms crowd only each other, that a co-reactant's own O, N, halogen, Si, B, Al or Zn species crowd only each other (but for O beside a halide or oxide precursor), and that all the rest crowd each other. In DFT's layers those groups do crowd each other. The assumption stands in for a real layer's defects and for reactions on top of it, so the groups' amounts can add up to more than a real face holds. One further run has a single group. Where a layer was calculated in two cells, and its lone fragment binds more strongly in the wider one than in the narrower, that gain is left out, as is any smaller repulsion."}, "checks_against_measurements": ["This model missed our pass mark against published processes (70% of each outcome right, and temperatures within 50 K, better than guessing their median and 75% in order). So did an earlier version, whose cases guided its changes. It ran at its own doses, on flat faces, and is fitted to no case, but wasn't built blind to any. Growth counted, self-limited or not, at any temperature that the paper tried, unless one foreign solid stayed favoured. The figures are rev-vdW-DF2's. Its new cases are too few for a pass. Of 6 processes that grew the metal, it grew it in 3, but all of those are just old cases with one more dose. In 6 that grew an oxide or a nitride, it grew no metal, but nothing else either. For 7 precursors, its temperatures of decomposition were a mean 219 K from the published ones (42% of the absolute temperature; +162 K with its sign), or 120 K (23%; +40 K) if their carbon can become graphite, against 85 K for guessing their median. Many of the published ones are only upper bounds, and one is disputed. On the old cases, which are no test of the changes, it grew the metal in 19 of the 24 that did (RPBE in 4, and rev-vdW-DF2 in 2 if every adsorbate crowds every other), and wrongly in 3 of the 11 that didn't. It was off by 78 K (16%; +58 K) in 18 lowest reported temperatures of growth, against 47 K for guessing, and by 267 K (50%; +255 K) in 8 of decomposition, or 126 K (24%; +37 K) with graphite, against 86 K. Temperatures outside 50 to 650 °C count as those ends, and without graphite 9 of the 15 precursors didn't decompose below 650 °C. Most of the processes that grew the metal burn the ligands of Ru, Rh or Ir, and none confirms the model's growth from a chloride, or of a silicide or an aluminide.", "Against the tabulated enthalpies of 26 whole reactions of 12 precursors (halides, carbonyls and RuO₄), for each molecule of precursor, the mean absolute error was 1.57 eV (47% of the mean size) in rev-vdW-DF2, 1.59 (47%) in r²SCAN+rVV10, 1.94 (57%) in optB88-vdW and 1.76 (52%) in RPBE. Every one was too far uphill in every method, so the methods' spread doesn't show this error. VASP repeated three of them in all but RPBE, and was a further 0.05 to 0.36 eV uphill (2% to 13% of the error). In rev-vdW-DF2, 93 differences between them of over 0.3 eV (5.1 on average) were 15% off, and 95% had the right sign. So rev-vdW-DF2 missed our pass mark (0.5 eV and 15%). For 3 that burn two precursors' ligands, the mean absolute error was 5.53 eV (8.9% of the mean size) in rev-vdW-DF2, 4.46 (7.1%) in r²SCAN+rVV10, 5.67 (9.1%) in optB88-vdW and 4.88 (7.8%) in RPBE. So rev-vdW-DF2 missed our pass mark (the same).", "Against 15 barriers of small molecules on Ru, Rh, Ir and NiAl, derived from measurements (three are those of functionals that match molecular beams, one of them RPBE), the mean absolute error was 0.41 eV (46% of the mean size) in rev-vdW-DF2, 0.50 (55%) in r²SCAN+rVV10, 0.35 (39%) in optB88-vdW and 0.16 (18%) in RPBE. On average rev-vdW-DF2 put the 7 from the gas 0.56 eV (77%) too low, the 5 splittings on the surface 0.29 eV (31%) too low and the 3 recombinations 0.28 eV (22%) too high. In rev-vdW-DF2, 29 differences between them of over 0.2 eV (0.87 on average) were 58% off, and 86% had the right sign. So rev-vdW-DF2 missed our pass mark (0.2 eV and 25%, with differences under 50% off and 85% right in sign). RPBE met it. Trends between faces are barely tested. No measured case had a halogen, a precursor or a large ligand, or was on Mo or a silicide.", "Against 9 binding energies of H, O and small molecules on Ru, Rh and Ir, derived from measurements, the mean absolute error was 0.33 eV (29% of the mean size) in rev-vdW-DF2, 0.49 (43%) in r²SCAN+rVV10, 0.33 (29%) in optB88-vdW and 0.29 (25%) in RPBE. In rev-vdW-DF2, all of them were too strong. RPBE's error is mostly that of NH₃ and two alkanes, which it binds too weakly or not at all. In rev-vdW-DF2, 7 differences between them of over 0.2 eV (0.61 on average) were 25% off, and 100% had the right sign. So rev-vdW-DF2 missed our pass mark (0.2 eV and 25%, with differences under 50% off and 85% right in sign). Trends between faces are barely tested. No measured case had a halogen, a precursor or a large ligand, or was on Mo or a compound."], "this_network": {"fragments": 58, "steps": {"with a saddle": 68, "with no saddle on their lowest proposed path": 1, "with an estimated top": 4, "dropped, since a fragment of theirs falls apart by itself": 2}, "layers": 10}, "how_steps_are_given": "Each functional's list is the reaction energy and the barrier (electronic, in eV), and log10 of the rate constant per second at 200, 300 and 400 °C. All are for the bare face, and count from reactants that lie apart, so crowding changes them. A rate is the constant times each reactant's coverage, and a landing's is for one site at its dose's pressure. The bonds and the prefactor are rev-vdW-DF2's, and the prefactor goes with the electronic barrier at 300 °C. The lists of fastest steps rank only scissions, chosen transfers and desorption, and not additions or most other reverse steps, which may be faster.", "cycle": {"simulation": "rev-vdW-DF2's at 375 °C", "outcome": "self-limited growth, with solid C favoured", "its last cycle's balance for each Ir atom, to two figures, without traces but with side reactions, which an endless supply of gas can make huge": "Ir(C2H4)2Cp(g) + 300000 HI(g) → Ir(s) + 0.84 C2H4(g) + 150000 H2(g) + 150000 I2(g) + 7.3 CH4(g) + 19 I(g)", "doubt": "For its gases to leave at 375 °C, the model's crowding has to weaken their binding: I2's by at least 1.8 eV and I's by at least 1.1 eV. On a real face they may stay, or react in another way.", "route": "One closed route along that cycle's net flows, for one unit of Ir. Others run beside it, so its net reaction needn't be the balance. On balance this route takes up no HI.", "net": {"reaction": "Ir(C2H4)2Cp(g) + 23/2 H2(g) → Ir(s) + 9 CH4(g)", "electronic energy, and free energy at 200, 300 and 400 °C with each gas at 1 bar, in eV": {"rev-vdW-DF2": [-10.79, -7.52, -7.19, -6.82], "r²SCAN+rVV10": [-11.94, -8.66, -8.33, -7.97], "optB88-vdW": [-10.75, -7.48, -7.15, -6.78], "RPBE": [-11.69, -8.41, -8.08, -7.71]}, "agreement": "The functionals agree on the sign at 300 °C, where they differ by up to 1.18 eV, or 15% of its mean size.", "by_other_methods": {"about": "Enthalpy at 298 K, partly from measurement. The gases and the solid's free atoms are in each method, in Gaussians, with rev-vdW-DF2's vibrations. The atoms condense by their elements' measured enthalpies of sublimation (CRC Handbook, 2000), and a compound forms from its elements in rev-vdW-DF2. It has no spin–orbit coupling, whose lowering of a heavy atom would put deposition further downhill. No rate or simulation uses it. Against the tabulated enthalpies of 12 reductions of gaseous halides and oxides by H₂, the mean absolute error was 0.46 eV (20% of the mean size) in ωB97M-V, 0.55 (23%) in ωB97M(2) and 0.35 (15%) in CCSD(T). So ωB97M-V missed our pass mark (0.5 eV and 15%). On the 26 reactions by which the slabs' methods were checked, the mean absolute error was 0.72 eV (21% of the mean size) in ωB97M-V, 0.85 (25%) in ωB97M(2) and 0.32 (9.4%) in CCSD(T). On the 3 that burn ligands, the mean absolute error was 1.68 eV (2.7% of the mean size) in ωB97M-V, 1.68 (2.7%) in ωB97M(2) and 0.32 (2.1%) in CCSD(T) (on the 1 that gave a value). No scored case had Rh or Ir.", "enthalpy_at_25_°C_eV": {"CCSD(T)": -9.26, "ωB97M-V": -9.79, "ωB97M(2)": -9.01}}}, "doses": [{"dose": "Ir(C2H4)2Cp", "sum": "Ir(C2H4)2Cp(g) → Ir(s) + 9/4 CCHCHC* + 17/4 H2(g)", "steps": [{"step": "Ir(C2H4)2Cp(g) → Ir(C2H4)2(Cp)*", "rev-vdW-DF2": [-1.07, 0.0, 3.7, 3.6, 3.6], "r²SCAN+rVV10": [-1.4, 0.0, 3.7, 3.6, 3.6], "optB88-vdW": [-1.12, 0.0, 3.7, 3.6, 3.6], "RPBE": [0.33, 0.33, -5.7, -5.0, -4.4]}, {"step": "Ir(C2H4)2(Cp)* → Ir(cyclo[CCHCHCHCH])(C2H4)2* + H*", "note": "Its lowest proposed path had no saddle. Any further barrier is the height of a pose on that path over the lowest one.", "rev-vdW-DF2": [-2.71, 0.16, 11.9, 12.1, 12.3], "r²SCAN+rVV10": [-3.01, 0.17, 11.8, 12.1, 12.2], "optB88-vdW": [-2.52, 0.18, 11.7, 12.0, 12.1], "RPBE": [-1.62, 0.3, 10.5, 11.0, 11.3], "log10_prefactor": 13.6}, {"step": "Ir(cyclo[CCHCHCHCH])(C2H4)2* → Ir(C2H4)2* + cyclo[CCHCHCHCH]*", "rev-vdW-DF2": [0.58, 0.83, 5.3, 6.8, 7.8], "r²SCAN+rVV10": [0.5, 0.88, 4.7, 6.3, 7.4], "optB88-vdW": [0.6, 0.73, 6.3, 7.6, 8.5], "RPBE": [0.51, 0.69, 6.7, 8.0, 8.9], "bonds_at_the_saddle": "Ir–C 3.17 Å", "log10_prefactor": 14.0}, {"step": "Ir(C2H4)2* → Ir(C2H4)* + C2H4*", "rev-vdW-DF2": [-0.24, 0.26, 10.0, 10.4, 10.7], "r²SCAN+rVV10": [-0.21, 0.28, 9.7, 10.2, 10.5], "optB88-vdW": [-0.24, 0.27, 9.8, 10.3, 10.6], "RPBE": [-0.31, 0.32, 9.4, 9.9, 10.2], "bonds_at_the_saddle": "Ir–C 2.86 Å", "log10_prefactor": 12.7}, {"step": "cyclo[CCHCHCHCH]* → CHCHCHCHC*", "rev-vdW-DF2": [-0.77, 0.88, 4.1, 5.6, 6.8], "r²SCAN+rVV10": [-0.87, 0.86, 4.3, 5.9, 7.0], "optB88-vdW": [-0.73, 0.92, 3.6, 5.3, 6.5], "RPBE": [-0.75, 0.9, 3.9, 5.5, 6.7], "bonds_at_the_saddle": "C–C 2.00 Å", "log10_prefactor": 13.4}, {"step": "CHCHCHCHC* → CCHCHCHC* + H*", "rev-vdW-DF2": [-0.17, 0.52, 9.1, 9.9, 10.5], "r²SCAN+rVV10": [-0.21, 0.49, 9.4, 10.2, 10.7], "optB88-vdW": [-0.2, 0.55, 8.8, 9.7, 10.3], "RPBE": [-0.25, 0.49, 9.4, 10.1, 10.7], "bonds_at_the_saddle": "C–H 1.32 Å", "log10_prefactor": 14.4}, {"step": "CCHCHCHC* → CHCHCHC* + C*", "rev-vdW-DF2": [0.59, 1.66, -4.9, -1.9, 0.2], "r²SCAN+rVV10": [0.45, 1.64, -4.8, -1.8, 0.3], "optB88-vdW": [0.71, 1.67, -5.1, -2.1, 0.1], "RPBE": [0.73, 1.72, -5.6, -2.5, -0.3], "bonds_at_the_saddle": "C–C 2.58 Å", "log10_prefactor": 12.6}, {"step": "Ir(C2H4)* → Ir* + C2H4*", "rev-vdW-DF2": [0.68, 1.09, 0.6, 2.5, 3.9], "r²SCAN+rVV10": [0.74, 1.11, 0.4, 2.4, 3.8], "optB88-vdW": [0.67, 1.12, 0.3, 2.3, 3.7], "RPBE": [1.04, 1.48, -3.6, -0.9, 1.0], "bonds_at_the_saddle": "Ir–C 2.36 Å", "log10_prefactor": 12.1}, {"step": "C2H4* → CH2CH* + H*", "times": "2", "rev-vdW-DF2": [-0.17, 0.28, 10.9, 11.2, 11.4], "r²SCAN+rVV10": [-0.25, 0.2, 11.7, 11.8, 12.0], "optB88-vdW": [-0.08, 0.4, 9.6, 10.1, 10.5], "RPBE": [-0.06, 0.39, 9.7, 10.2, 10.6], "bonds_at_the_saddle": "C–H 1.48 Å", "log10_prefactor": 13.6}, {"step": "CH2CH* → C2H2* + H*", "times": "3/4", "rev-vdW-DF2": [-0.35, 0.32, 10.6, 11.1, 11.4], "r²SCAN+rVV10": [-0.48, 0.21, 11.8, 12.0, 12.2], "optB88-vdW": [-0.29, 0.42, 9.5, 10.2, 10.6], "RPBE": [-0.29, 0.38, 10.0, 10.5, 10.9], "bonds_at_the_saddle": "C–H 1.37 Å", "log10_prefactor": 13.8}, {"step": "CH2CH* → CH2C* + H*", "times": "5/4", "rev-vdW-DF2": [-0.45, 0.17, 12.1, 12.3, 12.5], "r²SCAN+rVV10": [-0.6, 0.04, 13.0, 13.1, 13.1], "optB88-vdW": [-0.39, 0.26, 11.2, 11.6, 11.8], "RPBE": [-0.42, 0.19, 11.9, 12.1, 12.3], "bonds_at_the_saddle": "C–H 1.39 Å", "log10_prefactor": 13.8}, {"step": "C2H2* → 2 CH*", "times": "3/4", "rev-vdW-DF2": [-0.63, 0.63, 6.7, 7.7, 8.5], "r²SCAN+rVV10": [-0.71, 0.61, 6.9, 7.9, 8.7], "optB88-vdW": [-0.56, 0.67, 6.2, 7.4, 8.2], "RPBE": [-0.58, 0.66, 6.4, 7.5, 8.3], "bonds_at_the_saddle": "C–C 2.33 Å", "log10_prefactor": 13.3}, {"step": "CH2C* → CHC* + H*", "times": "5/4", "rev-vdW-DF2": [0.66, 1.44, -0.1, 2.3, 4.0], "r²SCAN+rVV10": [0.58, 1.46, -0.4, 2.0, 3.8], "optB88-vdW": [0.72, 1.5, -0.8, 1.7, 3.5], "RPBE": [0.75, 1.55, -1.3, 1.3, 3.1], "bonds_at_the_saddle": "C–H 1.60 Å", "log10_prefactor": 14.9}, {"step": "CHC* + CH* → CHCHC*", "times": "5/4", "rev-vdW-DF2": [0.0, 1.27, -0.5, 1.8, 3.4], "r²SCAN+rVV10": [0.08, 1.4, -1.9, 0.7, 2.5], "optB88-vdW": [-0.05, 1.25, -0.3, 2.0, 3.6], "RPBE": [-0.01, 1.27, -0.6, 1.8, 3.4], "bonds_at_the_saddle": "C–C 2.00 Å", "log10_prefactor": 13.0}, {"step": "CHCHC* + CH* → CHCHCHC*", "times": "1/4", "rev-vdW-DF2": [0.22, 1.1, 1.2, 3.3, 4.7], "r²SCAN+rVV10": [0.3, 1.22, 0.0, 2.2, 3.8], "optB88-vdW": [0.18, 1.11, 1.1, 3.2, 4.6], "RPBE": [0.19, 1.12, 1.1, 3.2, 4.6], "bonds_at_the_saddle": "C–C 1.95 Å", "log10_prefactor": 13.0}, {"step": "CHCHCHC* → CCHCHC* + H*", "times": "5/4", "rev-vdW-DF2": [-0.28, 0.32, 11.0, 11.4, 11.7], "r²SCAN+rVV10": [-0.36, 0.27, 11.6, 11.9, 12.1], "optB88-vdW": [-0.21, 0.43, 9.9, 10.5, 11.0], "RPBE": [-0.22, 0.39, 10.3, 10.8, 11.2], "bonds_at_the_saddle": "C–H 1.46 Å", "log10_prefactor": 14.3}, {"step": "CHCHC* + C* → CCHCHC*", "rev-vdW-DF2": [-0.53, 1.12, 1.2, 3.2, 4.7], "r²SCAN+rVV10": [-0.42, 1.27, -0.4, 1.9, 3.6], "optB88-vdW": [-0.54, 1.12, 1.2, 3.3, 4.7], "RPBE": [-0.57, 1.12, 1.2, 3.3, 4.7], "bonds_at_the_saddle": "C–C 2.13 Å", "log10_prefactor": 13.1}, {"step": "2 H* → H2*", "times": "17/4", "rev-vdW-DF2": [0.96, 1.01, 4.0, 6.0, 7.3], "r²SCAN+rVV10": [1.18, 1.19, 2.2, 4.4, 6.0], "optB88-vdW": [0.88, 0.95, 4.7, 6.5, 7.8], "RPBE": [0.77, 0.93, 4.9, 6.7, 7.9], "bonds_at_the_saddle": "H–H 0.76 Å", "log10_prefactor": 14.9}, {"step": "H2* → H2(g)", "times": "17/4", "rev-vdW-DF2": [0.05, 0.05, 11.1, 11.0, 11.0], "r²SCAN+rVV10": [0.06, 0.06, 11.0, 10.9, 10.9], "optB88-vdW": [0.06, 0.06, 11.0, 10.9, 10.9], "RPBE": [-0.02, 0.0, 11.8, 11.6, 11.5], "log10_prefactor": 11.4}, {"step": "Ir* → Ir(s)", "reaction_energy_eV": {"rev-vdW-DF2": -1.83, "r²SCAN+rVV10": -1.93, "optB88-vdW": -1.73, "RPBE": -1.72}}]}, {"dose": "H2", "sum": "9/4 CCHCHC* + 63/4 H2(g) → 9 CH4(g)", "steps": [{"step": "H2(g) → H2*", "times": "63/4", "rev-vdW-DF2": [-0.05, 0.0, 5.8, 5.7, 5.7], "r²SCAN+rVV10": [-0.06, 0.0, 5.8, 5.7, 5.7], "optB88-vdW": [-0.06, 0.0, 5.8, 5.7, 5.7], "RPBE": [0.02, 0.02, 5.8, 5.7, 5.7]}, {"step": "H2* → 2 H*", "times": "63/4", "rev-vdW-DF2": [-0.96, 0.06, 10.7, 10.8, 10.9], "r²SCAN+rVV10": [-1.18, 0.0, 11.3, 11.3, 11.3], "optB88-vdW": [-0.88, 0.07, 10.6, 10.7, 10.8], "RPBE": [-0.77, 0.16, 9.6, 9.9, 10.1], "bonds_at_the_saddle": "H–H 0.76 Å", "log10_prefactor": 11.3}, {"step": "CCHCHC* + H* → CHCHCHC*", "times": "9/4", "rev-vdW-DF2": [0.28, 0.6, 6.7, 7.8, 8.5], "r²SCAN+rVV10": [0.36, 0.63, 6.4, 7.5, 8.3], "optB88-vdW": [0.21, 0.64, 6.3, 7.4, 8.2], "RPBE": [0.22, 0.61, 6.5, 7.7, 8.4], "bonds_at_the_saddle": "C–H 1.46 Å", "log10_prefactor": 13.0}, {"step": "CHCHCHC* → CHCHC* + CH*", "times": "9/4", "rev-vdW-DF2": [-0.22, 0.89, 4.4, 6.0, 7.1], "r²SCAN+rVV10": [-0.3, 0.92, 4.0, 5.7, 6.8], "optB88-vdW": [-0.18, 0.94, 3.8, 5.5, 6.7], "RPBE": [-0.19, 0.93, 3.9, 5.6, 6.7], "bonds_at_the_saddle": "C–C 1.95 Å", "log10_prefactor": 13.7}, {"step": "CHCHC* → CHC* + CH*", "times": "9/4", "rev-vdW-DF2": [0.0, 1.27, 0.6, 2.9, 4.5], "r²SCAN+rVV10": [-0.08, 1.32, 0.2, 2.5, 4.1], "optB88-vdW": [0.05, 1.3, 0.4, 2.7, 4.3], "RPBE": [0.01, 1.29, 0.5, 2.8, 4.4], "bonds_at_the_saddle": "C–C 2.00 Å", "log10_prefactor": 14.1}, {"step": "CHC* + H* → C2H2*", "times": "9/4", "rev-vdW-DF2": [-0.56, 0.78, 5.0, 6.4, 7.4], "r²SCAN+rVV10": [-0.46, 0.82, 4.5, 6.0, 7.1], "optB88-vdW": [-0.61, 0.83, 4.4, 5.9, 7.0], "RPBE": [-0.61, 0.81, 4.7, 6.1, 7.1], "bonds_at_the_saddle": "C–H 1.48 Å", "log10_prefactor": 13.2}, {"step": "C2H2* → 2 CH*", "times": "9/4", "values": "as above"}, {"step": "CH* + H* → CH2*", "times": "9", "rev-vdW-DF2": [0.74, 0.82, 3.5, 5.1, 6.3], "r²SCAN+rVV10": [0.85, 0.91, 2.5, 4.3, 5.6], "optB88-vdW": [0.67, 0.78, 3.9, 5.5, 6.5], "RPBE": [0.67, 0.77, 4.0, 5.5, 6.6], "bonds_at_the_saddle": "C–H 1.13 Å", "log10_prefactor": 12.3}, {"step": "CH2* + H* → CH3*", "times": "9", "rev-vdW-DF2": [0.09, 0.4, 8.4, 9.2, 9.7], "r²SCAN+rVV10": [0.17, 0.41, 8.4, 9.1, 9.7], "optB88-vdW": [0.0, 0.43, 8.1, 8.9, 9.5], "RPBE": [-0.06, 0.39, 8.6, 9.3, 9.8], "bonds_at_the_saddle": "C–H 1.51 Å", "log10_prefactor": 12.7}, {"step": "CH3* + H* → CH4*", "times": "9", "rev-vdW-DF2": [0.13, 0.71, 5.5, 6.8, 7.7], "r²SCAN+rVV10": [0.25, 0.75, 5.1, 6.5, 7.4], "optB88-vdW": [0.08, 0.77, 4.9, 6.3, 7.3], "RPBE": [-0.22, 0.69, 5.7, 7.0, 7.9], "bonds_at_the_saddle": "C–H 1.51 Å", "log10_prefactor": 13.0}, {"step": "CH4* → CH4(g)", "times": "9", "rev-vdW-DF2": [0.14, 0.14, 11.4, 11.5, 11.5], "r²SCAN+rVV10": [0.19, 0.19, 10.9, 11.0, 11.1], "optB88-vdW": [0.18, 0.18, 11.0, 11.1, 11.2], "RPBE": [-0.09, 0.0, 13.0, 13.1, 13.1], "log10_prefactor": 12.7}]}]}, "competing_reactions": {"fastest_steps_of_each_reactant_and_ligand": {"Ir(C2H4)2(Cp)*": [{"step": "Ir(C2H4)2(Cp)* → Ir(cyclo[CCHCHCHCH])(C2H4)2* + H*", "values": "as above"}, {"step": "Ir(C2H4)2(Cp)* → Ir(C2H4)2Cp(g)", "rev-vdW-DF2": [1.07, 1.07, 7.5, 9.4, 10.7], "r²SCAN+rVV10": [1.4, 1.4, 4.0, 6.5, 8.2], "optB88-vdW": [1.12, 1.12, 6.9, 8.9, 10.3], "RPBE": [-0.33, 0.0, 13.0, 13.1, 13.1], "log10_prefactor": 18.8}, {"step": "Ir(C2H4)2(Cp)* → Ir(C2H4)2* + (Cp)*", "note": "Its top isn't a converged saddle, but is held where a learned potential's was.", "rev-vdW-DF2": [-2.73, 0.56, 8.2, 9.2, 9.9], "r²SCAN+rVV10": [-3.06, 0.61, 7.7, 8.8, 9.5], "optB88-vdW": [-2.58, 0.62, 7.6, 8.7, 9.5], "RPBE": [-1.78, 0.76, 6.1, 7.5, 8.4], "log10_prefactor": 14.1}], "HI*": [{"step": "HI* → H* + I*, with no saddle by assumption", "note": "Many starts of HI* fell apart as they relaxed on the learned potential PET-MAD, so the simulation lets it split and rejoin with no saddle, beside any path that has one. DFT didn't test that.", "reaction_energy_eV": {"rev-vdW-DF2": -1.79, "r²SCAN+rVV10": -2.01, "optB88-vdW": -1.71, "RPBE": -1.63}}, {"step": "HI* → HI(g)", "rev-vdW-DF2": [0.71, 0.71, 7.5, 8.7, 9.5], "r²SCAN+rVV10": [0.86, 0.86, 5.9, 7.3, 8.3], "optB88-vdW": [0.7, 0.7, 7.6, 8.8, 9.5], "RPBE": [0.08, 0.08, 13.0, 13.1, 13.1], "log10_prefactor": 14.9}], "H2*": [{"step": "H2* → H2(g)", "values": "as above"}, {"step": "H2* → 2 H*", "values": "as above"}], "C2H4*": [{"step": "C2H4* → CH2CH* + H*", "values": "as above"}, {"step": "C2H4* → C2H4(g)", "rev-vdW-DF2": [1.39, 1.39, 2.7, 5.1, 6.8], "r²SCAN+rVV10": [1.6, 1.6, 0.4, 3.2, 5.2], "optB88-vdW": [1.35, 1.35, 3.1, 5.5, 7.1], "RPBE": [0.61, 0.61, 11.0, 12.0, 12.7], "log10_prefactor": 17.3}, {"step": "C2H4* → 2 CH2*", "rev-vdW-DF2": [0.34, 1.45, -1.7, 0.9, 2.8], "r²SCAN+rVV10": [0.27, 1.45, -1.7, 0.9, 2.8], "optB88-vdW": [0.41, 1.52, -2.4, 0.4, 2.3], "RPBE": [0.42, 1.54, -2.6, 0.2, 2.1], "bonds_at_the_saddle": "C–C 2.07 Å", "log10_prefactor": 13.7}], "(Cp)*": [{"step": "(Cp)* → cyclo[CCHCHCHCH]* + H*", "rev-vdW-DF2": [0.6, 1.15, 2.8, 4.7, 6.0], "r²SCAN+rVV10": [0.56, 1.15, 2.8, 4.7, 6.0], "optB88-vdW": [0.66, 1.21, 2.1, 4.1, 5.6], "RPBE": [0.68, 1.21, 2.2, 4.2, 5.6], "bonds_at_the_saddle": "C–H 1.57 Å", "log10_prefactor": 14.8}, {"step": "(Cp)* → CHCHCHCHCH*", "rev-vdW-DF2": [0.11, 1.13, 1.6, 3.7, 5.1], "r²SCAN+rVV10": [0.09, 1.17, 1.3, 3.4, 4.8], "optB88-vdW": [0.15, 1.19, 1.0, 3.2, 4.7], "RPBE": [0.19, 1.21, 0.9, 3.0, 4.5], "bonds_at_the_saddle": "C–C 2.02 Å", "log10_prefactor": 13.6}]}, "the_precursor_alone": {"about": "One dose and purge of the precursor on the clean face at 400 °C, in rev-vdW-DF2's simulation.", "gases_given_off_less_taken_up_per_nm2": {"H2(g)": 7.0, "Ir(C2H4)2Cp(g)": -1.9, "C2H4(g)": 0.46}, "left_on_each_nm2": {"CCHCHC*": 2.9, "CCHCHCHC*": 0.77, "C*": 0.15}, "one_of_its_routes": "Ir(C2H4)2Cp(g) → Ir(s) + CCHCHCHC* + 2 C2H4(g) + H2(g)", "steps": [{"step": "Ir(C2H4)2Cp(g) → Ir(C2H4)2(Cp)*", "values": "as above"}, {"step": "Ir(C2H4)2(Cp)* → Ir(cyclo[CCHCHCHCH])(C2H4)2* + H*", "values": "as above"}, {"step": "Ir(cyclo[CCHCHCHCH])(C2H4)2* → Ir(C2H4)2* + cyclo[CCHCHCHCH]*", "values": "as above"}, {"step": "Ir(C2H4)2* → Ir(C2H4)* + C2H4*", "values": "as above"}, {"step": "cyclo[CCHCHCHCH]* → CHCHCHCHC*", "values": "as above"}, {"step": "CHCHCHCHC* → CCHCHCHC* + H*", "values": "as above"}, {"step": "Ir(C2H4)* → Ir* + C2H4*", "values": "as above"}, {"step": "C2H4* → C2H4(g)", "times": "2", "values": "as above"}, {"step": "2 H* → H2*", "values": "as above"}, {"step": "H2* → H2(g)", "values": "as above"}, {"step": "Ir* → Ir(s)", "values": "as above"}]}, "by_thermodynamics": {"about": "Each reactant's most favourable overall reaction by itself or with the film, whatever its rate, among the calculated solids and this network's gases, by rev-vdW-DF2's free energy at 300 °C.", "Ir(C2H4)2Cp": {"reaction": "Ir(C2H4)2Cp(g) → Ir(s) + 23/4 C(s) + 13/4 CH4(g)", "electronic energy, and free energy at 200, 300 and 400 °C with each gas at 1 bar, in eV": {"rev-vdW-DF2": [-5.13, -6.44, -6.68, -6.92], "r²SCAN+rVV10": [-5.27, -6.58, -6.82, -7.06], "optB88-vdW": [-5.21, -6.52, -6.77, -7.0], "RPBE": [-4.32, -5.63, -5.88, -6.11]}, "agreement": "The functionals agree on the sign at 300 °C, where they differ by up to 0.94 eV, or 14% of its mean size."}, "HI": "none", "H2": "none"}, "decomposition_in_the_gas": {"method": "Single points in Gaussian bases in our DFT code, on PBE0-D3(BJ) structures, for the single steps that a search with the learned potential OrbMol-v2 found likeliest. Saddles have transition-state theory's rates, and bonds that break without one a ceiling, from rejoining at every collision. The rates are for 10 Pa of the vapour in 100 Pa of N2, and are forward ones alone, so less is lost where the products rejoin. Surfaces, chains and routes of several steps aren't counted, and can be far faster. Against 5 measured rates of silanes' and aluminium alkyls' eliminations at high pressure, the rates were off by a mean factor of 18.1 in ωB97M-V, 19.8 in PBE0-D3(BJ) and 86.0 in r²SCAN-D4. As free-energy barriers, in ωB97M-V, 8 differences between them of over 0.2 eV (0.68 on average) were 29% off, and 100% had the right sign. So ωB97M-V missed our pass mark (tenfold, with differences under 50% off and 85% right in sign). No transition metal's rate was checked, nor the slowing at low pressure. These rates aren't in the simulation.", "Ir(C2H4)2Cp": {"fastest_at_400_°C": "Ir(C2H4)2Cp → Ir(C2H4)Cp + C2H4", "log10 of a ceiling on the calculated channels' forward rate per second at 200, 300 and 400 °C": {"ωB97M-V": [-3.6, 0.2, 2.9], "PBE0-D3(BJ)": [-4.6, -0.6, 2.2], "r²SCAN-D4": [-4.5, -0.5, 2.4], "ωB97M(2)": [-5.3, -1.1, 1.8], "CCSD(T)": [-4.0, -0.1, 2.7]}}, "HI": {"fastest_at_400_°C": "HI → H + I", "log10 of a ceiling on the calculated channels' forward rate per second at 200, 300 and 400 °C": {"ωB97M-V": [-24.1, -18.8, -15.0], "PBE0-D3(BJ)": [-24.3, -18.9, -15.1], "r²SCAN-D4": [-24.6, -19.2, -15.3], "ωB97M(2)": [-24.9, -19.4, -15.6], "CCSD(T)": [-25.1, -19.6, -15.7]}}, "H2": {"fastest_at_400_°C": "H2 → 2 H", "log10 of a ceiling on the calculated channels' forward rate per second at 200, 300 and 400 °C": {"ωB97M-V": [-39.8, -31.6, -25.8], "PBE0-D3(BJ)": [-38.0, -30.1, -24.5], "r²SCAN-D4": [-39.4, -31.3, -25.6], "ωB97M(2)": [-39.8, -31.6, -25.8], "CCSD(T)": [-40.2, -31.9, -26.1]}}}}, "simulated_growth": {"about": "Simulated every 25 °C. Growth is the metal's atoms a nm² in the last cycle, and counts from 0.15. It's unlimited, as in chemical vapour deposition, if it's over 30 or if a dose of the precursor by itself still deposits over a quarter as much after 200 to 1,900 s of it, on the shared steps, which lack any traps or routes that this cycle's add. That deposit may then still be changing, by tenfold or more. What one reactant deposits otherwise is named at about that share, and etching is a net loss of the metal. Such rates assume an endless supply of gas. Self-limited growth needn't be saturated, since the cycle may clear the residues that stop a reactant by itself. A window is where growth is self-limited, the metal's share of the deposit is within 9 at.% of the film's, the precursor doesn't go on depositing with its residues, and no foreign solid is named. One is named only if it's favoured at the end of every dose (in unlimited growth, of the precursor's), among the elements and the incomplete set of compounds, nearly all binary, that were calculated. The face also has to hold over one atom a nm² of each of its foreign elements, even if only in whole ligands, so a solid may be favoured within a window too. Of several, the one that gains most for each of its atoms is named, though another may be more stable. Where the cycles swing, and no solid passes that test in all of them, one that passes it in over half of them is named. All four functionals put every checked deposition from a halide, a carbonyl or RuO4 too far uphill, by about half of its enthalpy's mean size, so a lack of growth, or etching, may be false even where they agree.", "doubt": "The precursor's carbon has no sink in the model's main runs, so any that stays shuts the face, and limits the growth by assumption. A lack of deposition by the precursor alone, or a window's upper end, is therefore no sign that it's stable. In the other limit, if its carbon can also become graphite with no barrier, which may be too easy, the precursor alone first goes on depositing at 400 °C in rev-vdW-DF2. Only bare C atoms and chains become graphite, so any other fragments can jam the face, and delay that by over 100 K. At 150 °C in r²SCAN+rVV10 the cycles don't settle, but swing, and their mean is given. Such swings need the model's uniform layer, and may not be real.", "rev-vdW-DF2": {"outcomes": {"50 to 100 °C": "no growth of Ir", "125 to 300 °C": "no growth of Ir, with solid C favoured", "325 to 650 °C": "self-limited growth, with solid C favoured"}, "°C": [100, 150, 200, 250, 300, 350, 400], "Ir in a cycle": [0, 0.034, 0.036, 0.046, 0.14, 0.58, 1.4], "Ir from the precursor alone, with no sink for its carbon": [0, 0.0092, 0.013, 0, 0, 0, 0], "Ir from the precursor alone, if its residues can form solids, and its carbon graphite, with no barrier": [0, 0.0069, 0.0083, 0, 0, 0, 3.0], "still_changing_in_the_last_cycle": "125 and 175 °C", "earlier_cycles_that_did_grow_where_the_last_doesn't,_if_ten_or_more": {"150 °C": 10}, "where_the_layer_swings_from_cycle_to_cycle_so_that_the_last_ones'_mean_is_given": "200 °C", "C left in broken ligands by its first dose": [9.1, 8.0, 11, 13, 15, 16, 16], "at_300_°C_where_the_cycles_give_no_growth": {"left_on_each_nm2": {"CCHCHC*": 4.0, "I*": 3.9, "C*": 0.28}, "most_limiting_step": "CH3* + H* → CH4*, in the dose and purge of H2. Its barrier on the bare face is 0.71 eV. Made ten times faster both ways, it raises the growth a few cycles later from 0.14 to 1.3, the most of 25 tried that pile up no residue. Over the last 20 of 200 more cycles the mean growth is 1.3 with that haste, and 0.14 without."}}, "r²SCAN+rVV10": {"outcomes": {"50 to 175 °C": "no growth of Ir", "200 to 650 °C": "self-limited growth"}, "°C": [100, 150, 200, 250, 300, 350, 400], "Ir in a cycle": [0, 0.066, 0.15, 0.55, 1.4, 1.7, 1.8], "Ir from the precursor alone, with no sink for its carbon": [0, 0, 0.0091, 0, 0, 0, 0], "Ir from the precursor alone, if its residues can form solids, and its carbon graphite, with no barrier": [0, 0.0053, 0.0053, 0, 0, 0, 0.017], "where_the_layer_swings_from_cycle_to_cycle_so_that_the_last_ones'_mean_is_given": "150 °C", "C left in broken ligands by its first dose": [9.2, 9.1, 9.8, 14, 16, 16, 16], "at_175_°C_where_the_cycles_give_no_growth": {"left_on_each_nm2": {"I*": 6.8, "CCHCHC*": 4.3, "H*": 0.14, "CHCHC*": 0.087}, "most_limiting_step": "None was confirmed. Making Ir(cyclo[CCHCHCHCH])(C2H4)2* → Ir(C2H4)2* + cyclo[CCHCHCHCH]* ten times faster both ways raises the growth a few cycles later from 0.003 to 0.029, the most of 23 tried that pile up no residue, but that gain fades. Over the last 20 of 200 more cycles the mean growth is 0.0003 with that haste, and 0.00029 without. No other step was followed so long."}}, "optB88-vdW": {"outcomes": {"50 to 100 °C": "no growth of Ir", "125 to 275 °C": "no growth of Ir, with solid C favoured", "300 to 600 °C": "self-limited growth, with solid C favoured", "625 to 650 °C": "self-limited growth"}, "°C": [100, 150, 200, 250, 300, 350, 400], "Ir in a cycle": [0, 0.035, 0.021, 0.097, 0.2, 0.92, 1.8], "Ir from the precursor alone, with no sink for its carbon": [0, 0.0074, 0.0082, 0, 0, 0, 0], "Ir from the precursor alone, if its residues can form solids, and its carbon graphite, with no barrier": [0, 0.014, 0.0059, 0, 0, 0, 2.9], "still_changing_in_the_last_cycle": "150 °C", "earlier_cycles_that_did_grow_where_the_last_doesn't,_if_ten_or_more": {"175 °C": 12}, "C left in broken ligands by its first dose": [8.9, 5.6, 7.0, 14, 15, 15, 16], "at_275_°C_where_the_cycles_give_no_growth": {"left_on_each_nm2": {"I*": 4.1, "CCHCHC*": 4.0, "CCHCHCHC*": 0.11}, "most_limiting_step": "CH3* + H* → CH4*, in the dose and purge of H2. Its barrier on the bare face is 0.77 eV. Made ten times faster both ways, it raises the growth a few cycles later from 0.084 to 0.59, the most of 27 tried that pile up no residue. Over the last 20 of 200 more cycles the mean growth is 0.59 with that haste, and 0.084 without."}}, "RPBE": {"outcomes": {"50 to 650 °C": "no growth of Ir"}, "°C": [100, 150, 200, 250, 300, 350, 400], "Ir in a cycle": [0, 0, 0, 0, 0, 0, 0], "Ir from the precursor alone, with no sink for its carbon": [0, 0, 0, 0, 0, 0, 0], "Ir from the precursor alone, if its residues can form solids, and its carbon graphite, with no barrier": [0, 0, 0, 0, 0, 0, 0], "C left in broken ligands by its first dose": [0, 0, 0, 0, 0, 0, 0], "at_400_°C_where_the_cycles_give_no_growth": {"left_on_each_nm2": {}, "most_limiting_step": "Ir(C2H4)2(Cp)* → Ir(cyclo[CCHCHCHCH])(C2H4)2* + H*, in the dose and purge of Ir(C2H4)2Cp. Its barrier on the bare face is 0.30 eV. Made ten times faster both ways, it raises the growth a few cycles later from 1.5e-05 to 0.00014, the most of 20 tried that pile up no residue. Over the last 20 of 200 more cycles the mean growth is 0.00013 with that haste, and 1.5e-05 without."}}, "rev-vdW-DF2, if every adsorbate crowds every other": {"50 to 125 °C": "no growth of Ir", "150 to 300 °C": "no growth of Ir, with solid C favoured", "325 to 525 °C": "self-limited growth, with solid C favoured", "550 to 650 °C": "self-limited growth"}, "rev-vdW-DF2, if a metal atom can join or leave the film with one halogen, as at a kink": {"50 to 100 °C": "no growth of Ir", "125 to 300 °C": "no growth of Ir, with solid C favoured", "325 to 650 °C": "self-limited growth, with solid C favoured"}}, "one_simulated_cycle": {"about": "Cycle 9 of rev-vdW-DF2's simulation at 375 °C, on each nm². Only the largest amounts are given.", "doses": [{"dose": "Ir(C2H4)2Cp", "gases_given_off_less_taken_up": {"H2(g)": 2.9, "Ir(C2H4)2Cp(g)": -0.99, "C2H4(g)": 0.34}, "left_after_its_purge": {"I*": 3.6, "CCHCHC*": 3.0, "CCHCHCHC*": 0.86}}, {"dose": "HI", "gases_given_off_less_taken_up": {"HI(g)": -300000, "H2(g)": 150000, "I2(g)": 150000, "I(g)": 19, "C2H4(g)": 0.0091}, "left_after_its_purge": {"I*": 6.6, "CCHCHC*": 4.0, "C*": 0.26}}, {"dose": "H2", "gases_given_off_less_taken_up": {"H2(g)": -14, "CH4(g)": 7.3, "HI(g)": 3.0, "C2H4(g)": 0.49}, "left_after_its_purge": {"I*": 3.6, "C*": 2.6, "CCHCHC*": 1.4}}]}, "simulated_window_up_to_400_°C": {"rev-vdW-DF2": "none", "r²SCAN+rVV10": "200 to 400 °C", "optB88-vdW": "none", "RPBE": "none", "agreement": "The functionals disagree on whether there is one.", "rev-vdW-DF2, if every adsorbate crowds every other": "none", "rev-vdW-DF2, if a metal atom can join or leave the film with one halogen, as at a kink": "none", "what the precursor's own deposition leaves of each window if its carbon can also become graphite with no barrier": {"r²SCAN+rVV10": "200 to 400 °C"}, "self-limited growth, without the window's other conditions": {"rev-vdW-DF2": "325 to 400 °C", "r²SCAN+rVV10": "200 to 400 °C", "optB88-vdW": "300 to 400 °C", "RPBE": "none"}}}